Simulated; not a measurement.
{"formula": "Sc5HfPd6", "space_group": "Immm", "property": "relaxed structure and formation energy", "method": {"name": "r²SCAN", "program": "dft", "known_error": "On alloys and other crystals with few anions or none in our tests, it missed measured formation enthalpies by 0.05 eV per atom and volumes by 1.5% on average. Its competing phases and elements may have used any of our builds. Put on one zero, their energies agreed within 0.13 meV per atom in nine of ten, but about one magnetic run in fifty ended in another state."}, "notes": ["A learned potential took the relaxation's first steps, and DFT finished it. No distortion of lower symmetry was looked for, except any that an order of spins or orbitals brings, so the crystal may be unstable against one.", "The values with spin–orbit coupling rest on a further run, with no atom moved. All the others leave it out.", "The hull is built from a list of measured and predicted phases of these elements, in the same method. Most of those were relaxed by a learned potential and then loosely by DFT, which in a few left the potential's cell as it was.", "In our tests the cohesive energies of 22 transition metals missed by 0.4 eV per atom on average, and a compound carries its elements' errors in proportion.", "The states at the Fermi level are averaged over about 0.1 eV.", "A label such as Sc1 counts that element's sites, in the structure's order.", "The formation energy is relative to hcp Sc (ferromagnetic in r²SCAN, unlike the real metal; the moments lower that metal by about 40 meV per Sc atom), hcp Hf and fcc Pd (ferromagnetic in r²SCAN, unlike the real metal; the moments lower that metal by about 10 meV per Pd atom).", "Our list of phases has no other structure of this formula, so none was compared."], "values": {"formation_energy_eV_per_atom": -0.859, "energy_above_hull_meV_per_atom": 12, "cohesive_energy_eV_per_atom": 5.12, "band_gap_eV": 0.0, "states_at_fermi_level_per_eV_per_atom": 0.68, "unenhanced_sommerfeld_coefficient_mJ_per_K2_per_mol_of_atoms": 1.6, "density_g_per_cm3": 8.01, "volume_Å3_per_atom": 17.99, "magnetic_order": "none", "formation_energy_with_spin_orbit_eV_per_atom": -0.858, "band_gap_with_spin_orbit_eV": 0.0, "states_at_fermi_level_with_spin_orbit_per_eV_per_atom": 0.67, "dimensions_of_bonding": 3, "is_polar": false, "nearest_neighbours_Å": {"Hf–Pd": 2.79, "Sc–Pd": 2.83}, "neighbours": {"Sc1": "8 Pd (4 at 2.83 and 4 at 2.90 Å), 4 Sc at 3.29 Å and 2 Hf at 3.31 Å", "Sc2": "8 Pd (4 at 2.84, 2 at 2.85 and 2 at 2.89 Å), 4 Sc (2 at 3.27 and 2 at 3.31 Å) and 2 Hf at 3.33 Å", "Sc3": "8 Pd (4 at 2.88, 2 at 2.89 and 2 at 2.90 Å) and 6 Sc (2 at 3.27, 2 at 3.29 and 2 at 3.31 Å)", "Hf": "8 Pd (4 at 2.79 and 4 at 2.82 Å) and 6 Sc (2 at 3.31 and 4 at 3.33 Å)", "Pd1": "2 Hf at 2.82 Å, 6 Sc (2 at 2.85, 2 at 2.89 and 2 at 2.90 Å) and 5 Pd (1 at 3.16 and 4 at 3.26 Å)", "Pd2": "1 Hf at 2.79 Å, 7 Sc at 2.83 to 2.90 Å and 3 Pd (1 at 3.24 and 2 at 3.26 Å)"}, "lowest_mixture_of_other_formulas": [{"formula": "ScPd", "space_group": "Pm-3m", "share_of_atoms": 0.833, "formation_energy_eV_per_atom": -0.908, "structure_is_from": "the Materials Project"}, {"formula": "HfPd", "space_group": "Cmcm", "share_of_atoms": 0.167, "formation_energy_eV_per_atom": -0.684, "structure_is_by_analogy": true}], "energy_above_that_mixture_meV_per_atom": 12}, "structure": {"cell": {"a": 4.664, "b": 6.619, "c": 13.985}, "sites": [["Sc", "2a", 0, 0, 0], ["Sc", "4i", 0, 0, 0.3302], ["Sc", "4j", 0.5, 0, 0.1659], ["Hf", "2d", 0.5, 0, 0.5], ["Pd", "4h", 0, 0.2384, 0.5], ["Pd", "8l", 0, 0.255, 0.1625]], "relaxed_in": "r²SCAN", "before_relaxation": {"source": "a calculated one from the Alexandria database", "space_group": "Immm", "cell": {"a": 4.693, "b": 6.636, "c": 14.074}, "sites": [["Sc", "2a", 0, 0, 0], ["Sc", "4i", 0, 0, 0.3305], ["Sc", "4j", 0.5, 0, 0.1663], ["Hf", "2d", 0.5, 0, 0.5], ["Pd", "4h", 0, 0.2398, 0.5], ["Pd", "8l", 0, 0.2544, 0.1626]]}}, "notes_on_the_results": {"notes": ["The relaxed crystal is itself among the listed phases, one from Alexandria.", "No lower state came from starting with parallel or opposed spins."]}, "run_times": {"relaxation_and_ground_state": ["The learned potential PET-MAD, first guess at the structure, which DFT may not use (12 atoms): 10 s on 4 vCPUs (AMD EPYC).", "r²SCAN single point, 10 runs (12 atoms): from 12 s (144 k-points, light settings) to 31 s (144 k-points, spin-polarised, light settings) on 4 vCPUs (AMD EPYC), summing to 3.6 min.", "r²SCAN single point (12 atoms, 432 k-points): 9 s on 16 vCPUs (AMD EPYC).", "r²SCAN relaxation, 2 runs (12 atoms, 4 steps): 11 s (200 k-points) and 19 s (432 k-points) on 16 vCPUs (AMD EPYC).", "r²SCAN single point with band energies (12 atoms, 192 k-points, bands at 175 k-points): 18 s on 16 vCPUs (AMD EPYC).", "r²SCAN single point with density of states (12 atoms, 135 k-points, 1,080-point k-mesh for the density of states): 18 s on 16 vCPUs (AMD EPYC).", "r²SCAN+SOC single point with density of states (12 atoms, 135 k-points, 1,080-point k-mesh for the density of states): 57 s on 16 vCPUs (AMD EPYC).", "Together these used 50 vCPU-minutes."]}}